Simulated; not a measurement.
{"formula": "Cs2TeCl6", "space_group": "Fm-3m", "property": "infrared spectrum", "method": {"name": "r²SCAN+rVV10, from the harmonic vibrations at Γ and the Born charges, with the response to a field in r²SCAN", "program": "dft", "known_error": "In our tests of r²SCAN on 200 measured infrared and Raman lines of 41 crystals, half of the frequencies were within 1.6% and nine in ten within 7%, soft ones worst, but no intensity was compared with a measurement."}, "notes": ["By symmetry, the optical modes are A1g + Eg + 2T2g, seen in Raman spectra alone; 3T1u, seen in infrared spectra alone; and T1g + T2u, seen in neither.", "Only a few kinds of bond are examined in naming a mode's motion, so it may also stretch others.", "The lines are at their harmonic, transverse frequencies. Stability away from Γ wasn't calculated. Intensities are areas, averaged over directions and for a mole of the formula as it's written. A relative one has the largest as 100, and is null where symmetry forbids the line. Only the main shares of the kinetic energy are given.", "The values leave out spin–orbit coupling.", "The remaining notes are on the crystal's structure and ground state.", "The gap of a halide in r²SCAN+rVV10 is typically 25 to 35% too narrow, by our tests.", "With spin–orbit coupling a gap in r²SCAN+rVV10 is usually too narrow, so it needn't be nearer the real one than the gap without."], "values": {"infrared_active_lines": 3, "strongest_line_cm-1": 241, "its_intensity_km_per_mol": 1380, "total_intensity_km_per_mol": 1514, "highest_polar_longitudinal_frequency_cm-1": 290, "lines": [{"frequency_cm-1": 52, "symmetry": "T2g", "relative_intensity": null, "raman_active": true, "kinetic_energy": "Cs 98%"}, {"frequency_cm-1": 61, "symmetry": "T1g", "relative_intensity": null, "raman_active": false, "kinetic_energy": "Cl 100%", "motion": "turns TeCl₆ groups"}, {"frequency_cm-1": 65, "symmetry": "T1u", "relative_intensity": 8, "raman_active": false, "kinetic_energy": "Cs 54%, Te 24%, Cl 22%"}, {"frequency_cm-1": 105, "symmetry": "T2u", "relative_intensity": null, "raman_active": false, "kinetic_energy": "Cl 100%", "motion": "bends TeCl₆ groups"}, {"frequency_cm-1": 125, "symmetry": "T1u", "relative_intensity": 1, "raman_active": false, "kinetic_energy": "Cl 87%", "motion": "bends TeCl₆ groups"}, {"frequency_cm-1": 140, "symmetry": "T2g", "relative_intensity": null, "raman_active": true, "kinetic_energy": "Cl 98%", "motion": "bends TeCl₆ groups"}, {"frequency_cm-1": 237, "symmetry": "Eg", "relative_intensity": null, "raman_active": true, "kinetic_energy": "Cl 100%", "motion": "stretches Te–Cl antisymmetrically"}, {"frequency_cm-1": 241, "symmetry": "T1u", "relative_intensity": 100, "raman_active": false, "kinetic_energy": "Cl 55%, Te 45%", "motion": "stretches Te–Cl antisymmetrically"}, {"frequency_cm-1": 285, "symmetry": "A1g", "relative_intensity": null, "raman_active": true, "kinetic_energy": "Cl 100%", "motion": "stretches Te–Cl symmetrically"}]}, "structure": {"cell": {"a": 10.37}, "sites": [["Cs", "8c", 0.25, 0.25, 0.25], ["Te", "4a", 0, 0, 0], ["Cl", "24e", 0.2462, 0, 0]], "relaxed_in": "r²SCAN+rVV10", "starting_structure": "a measured one from the Crystallography Open Database"}, "measured": ["The measured highest Raman-active phonon that isn't an LO mode is 289 cm⁻¹, at room temperature, by Raman spectroscopy, on a single crystal (Folgueras et al., 2021).", "A measured frequency includes anharmonicity, which a harmonic one leaves out, and a mode that the measurement doesn't see can lie higher."], "ground_state": {"method": "r²SCAN+rVV10", "program": "dft", "energy_above_hull_meV_per_atom": 0, "magnetic_order": "none"}, "notes_on_the_results": {"notes": ["The Born charges, as means over directions and each element's atoms, are 1.31 for Cs, 4.38 for Te and −1.17 for Cl. A line's dipole needn't follow from the mean Born charges, since their principal values run from −2.31 to −0.60 for Cl. A flat surface's strongest phonon polariton, at which the permittivity is −1, lies at 279 cm⁻¹."]}, "run_times": {"this_property": ["r²SCAN+rVV10 finite-difference Γ-point phonons with their ground state (9 atoms, 4×4×4 k-mesh): 9 s on 16 vCPUs (AMD EPYC).", "r²SCAN DFPT permittivity and Born charges with their ground state (9 atoms, 4×4×4 k-mesh, further k-points of its own for the field's response): 19 s on 4 vCPUs (AMD EPYC).", "Together these used 3.7 vCPU-minutes."]}}